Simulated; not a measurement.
{"conductor": "NiAl (CsCl type)", "boundary": "Σ75 (7-51)[11-2] symmetric tilt boundary", "disorientation_deg": 23.1, "series": ["The resistance of grain boundaries in NiAl (CsCl type): symmetric tilt about [11-2]", "The resistance of the Σ75 (7-51)[11-2] symmetric tilt boundary in cubic conductors"], "method": "Landauer transmission at zero bias between two semi-infinite perfect crystals, from plane-wave PAW DFT in our DFT code, in r²SCAN, PBEsol and LAK (the meta-GGA of Lebeda, Aschebrock and Kümmel), all on one structure. The junction's potential comes from a slab of 328 atoms, with about 15 Å or more of each crystal, k-points that span 57 Å or more, Fermi–Dirac occupations at 300 K and no search for lower electronic states. Each crystal's potential comes from a bulk run of its own. The plane waves fade out smoothly around 480 eV in r²SCAN, 360 eV in PBEsol and 570 eV in LAK. The conductance per area, G, is averaged over the electrons' energies at 300 K, with the atoms at rest, and is summed over 372 inequivalent k-points in r²SCAN, which the program refined. With G₁ and G₂ the perfect crystals' ballistic conductances, the specific resistance is 1/G − (1/G₁ + 1/G₂)/2, a formula that takes the arriving electrons' directions to be randomised. 1 fΩ m² is 10⁻¹⁵ Ω m². In r²SCAN, PBEsol and LAK we left out the program's second self-consistent run, at 300 K and on refined k-points.", "structure_found_by": "The clean boundary is flat, ordered and at 0 K. 3,217 trials on interatomic potentials, ranked by the learned potential PET-MAD, proposed its forms, at the crystal's own composition. r²SCAN relaxed the best in a periodic bicrystal, whose boundaries are about 13 Å apart, and this is the lowest that ended soundly, or the simplest that ties with it. It was then set between two perfect crystals at r²SCAN's lattice, which were held at the offset of that bicrystal's grains, and r²SCAN relaxed the 24 Å between them again, in a slab with about 7 Å or more of each.", "tests": "On 15 ordered grain boundaries in 11 conductors, 25 Å of each crystal in the slab changed the resistance by at most 0.5%. Relaxing a region about 10 Å thicker around each of those boundaries changed its resistance by at most 2%. As a second code, SIESTA with TBtrans repeated 200 of our smaller ordered boundaries in PBEsol, on the same structures and by the same formula. Of those, 95 had a guest, and 183 were drawn at random. It gave no result on 2 more. Our DFT code's whole resistance differed from SIESTA's by a median 1.3%, and by at most 20%.", "lab_check": "We found no usable measurement of the resistance of a boundary or fault in such a compound. On elemental metals' clean boundaries this method missed its lab check, as in earlier studies, since real polycrystals resisted up to several times as much.", "doubts": ["Some of these results are doubtful; see the notes after them."], "results": {"r²SCAN": {"specific_resistance_fOhm_m2": 0.621, "conductance_per_fOhm_m2": 0.6289, "perfect_crystal's_ballistic_conductance_per_fOhm_m2": 1.03, "percent_of_channels_reflected": 39.1, "program's_estimate_of_the_k_sum's_error_in_the_conductance_percent": 0.8}, "PBEsol": {"specific_resistance_fOhm_m2": 0.592, "conductance_per_fOhm_m2": 0.6422, "perfect_crystal's_ballistic_conductance_per_fOhm_m2": 1.04, "percent_of_channels_reflected": 38.0, "program's_estimate_of_the_k_sum's_error_in_the_conductance_percent": 0.7}, "LAK": {"specific_resistance_fOhm_m2": 0.669, "conductance_per_fOhm_m2": 0.6103, "perfect_crystal's_ballistic_conductance_per_fOhm_m2": 1.03, "percent_of_channels_reflected": 40.8, "program's_estimate_of_the_k_sum's_error_in_the_conductance_percent": 0.7}}, "range_across_methods_as_percent_of_their_mean": 12.2, "resistivity_that_one_such_boundary_across_a_line_every_10_nm_would_add_uOhm_cm": {"r²SCAN": 6.21, "PBEsol": 5.92, "LAK": 6.69}, "copper_calculated_likewise": {"boundary": "Σ5 (210)[001] symmetric tilt boundary", "specific_resistance_fOhm_m2": {"r²SCAN": 0.142, "PBEsol": 0.14, "LAK": 0.146}, "this_boundary's_over_that": {"r²SCAN": 4.4, "PBEsol": 4.2, "LAK": 4.6}}, "the_boundary": {"about": "In r²SCAN, for the clean boundary in the periodic bicrystal. A bond joins unlike atoms within 3.1 Å. An atom is disturbed if its neighbours lie, as a root mean square, over a tenth of the shortest bond from their places in either grain. The grains are distorted even in their middles, so the bicrystal's two boundaries interact. ", "lattice_constants_A": [2.864, 2.864, 2.864], "energy_J_m2": 1.335, "excess_volume_A3_per_A2": 0.32, "repeat's_area_A2": 71.0, "the_boundary's_plane_is": "no mirror or glide plane", "disturbed_atoms_per_nm2": 49.3, "net_bonds_missing_per_nm2": 14.1, "shortest_distances_A": {"bicrystal": {"Al–Al": 2.58, "Al–Ni": 2.28, "Ni–Ni": 2.38}, "bulk": {"Al–Al": 2.86, "Al–Ni": 2.48, "Ni–Ni": 2.86}}}, "its_electrons": {"method": "r²SCAN", "percent_reflected_at_0.15_eV_below_the_Fermi_level_at_it_and_0.15_eV_above": [41, 39, 38]}, "structure": {"repeat_in_the_plane_A": [[7.0148, 0.0, 0.0], [-3.5074, 10.1249, 0.0]], "lower_crystal": {"fills_the_heights_below_A": 0.389, "vectors_A": [[7.0148, 0.0, 0.0], [3.5074, 10.1249, 0.0], [-2.3383, 1.62, 0.3307]], "atoms_A": [["Ni", -0.539, 9.1, 6.424], ["Al", -0.539, 11.53, 6.92]]}, "atoms_between_A": [["Ni", 6.47, 0.192, 0.472], ["Al", 1.793, 1.002, 0.637], ["Ni", 4.128, 1.812, 0.8], ["Al", -0.547, 2.626, 0.971], ["Ni", 1.792, 3.432, 1.133], ["Al", 4.135, 4.242, 1.304], ["Ni", -0.535, 5.051, 1.467], ["Al", 1.809, 5.857, 1.63], ["Ni", 4.154, 6.669, 1.791], ["Al", -0.526, 7.481, 1.956], ["Ni", 1.815, 8.292, 2.121], ["Al", -2.872, 9.105, 2.282], ["Ni", -0.541, 9.924, 2.453], ["Al", 5.295, 0.603, 2.617], ["Ni", 0.605, 1.413, 2.782], ["Al", 2.947, 2.23, 2.957], ["Ni", 5.289, 3.029, 3.127], ["Al", 0.624, 3.842, 3.302], ["Ni", 2.983, 4.649, 3.469], ["Al", -1.683, 5.45, 3.624], ["Ni", 0.666, 6.269, 3.774], ["Al", 3.004, 7.07, 3.927], ["Ni", -1.679, 7.901, 4.095], ["Al", 0.638, 8.706, 4.251], ["Ni", 2.964, 9.51, 4.422], ["Al", 1.777, 0.211, 4.588], ["Ni", 4.097, 1.018, 4.755], ["Al", -0.572, 1.828, 4.945], ["Ni", 1.76, 2.624, 5.127], ["Al", 4.12, 3.439, 5.312], ["Ni", -0.532, 4.227, 5.505], ["Al", 1.828, 5.035, 5.625], ["Ni", 4.195, 5.861, 5.775], ["Al", -0.492, 6.661, 5.894], ["Ni", 1.852, 7.489, 6.03], ["Al", -2.853, 8.3, 6.216], ["Ni", -0.549, 9.133, 6.376], ["Al", 1.779, 9.939, 6.537], ["Ni", 0.581, 0.617, 6.737], ["Al", 2.914, 1.443, 6.932], ["Ni", 5.25, 2.209, 7.124], ["Al", 0.596, 3.038, 7.353], ["Ni", 2.965, 3.817, 7.567], ["Al", 5.332, 4.599, 7.673], ["Ni", 0.691, 5.46, 7.763], ["Al", 3.028, 6.245, 7.872], ["Ni", -1.644, 7.055, 7.986], ["Al", 0.671, 7.891, 8.103], ["Ni", 2.968, 8.74, 8.299], ["Al", -1.753, 9.557, 8.521], ["Ni", 4.088, 0.22, 8.648], ["Al", 6.426, 1.052, 8.938], ["Ni", 1.754, 1.839, 9.13], ["Al", 4.162, 2.619, 9.421], ["Al", 1.798, 4.201, 9.753], ["Ni", 4.153, 5.018, 9.83], ["Ni", -0.494, 3.307, 9.822], ["Al", -0.507, 5.773, 9.869], ["Ni", 1.85, 6.708, 9.906], ["Al", 4.164, 7.519, 10.043], ["Ni", -0.524, 8.231, 10.104], ["Al", 1.745, 9.182, 10.383], ["Ni", -2.951, 10.029, 10.686], ["Al", 2.988, 0.626, 10.77], ["Ni", 5.316, 1.363, 11.352], ["Ni", 2.974, 3.014, 11.739], ["Ni", -1.747, 6.378, 11.88], ["Al", 2.934, 5.543, 11.883], ["Al", 0.639, 7.141, 11.911], ["Ni", 0.577, 4.651, 11.923], ["Al", 5.273, 3.854, 11.928], ["Ni", 2.936, 8.015, 11.987], ["Al", 0.652, 2.116, 12.085], ["Al", -1.469, 8.76, 12.21], ["Ni", 2.844, 0.716, 13.049], ["Al", 1.424, 9.545, 13.153], ["Ni", -3.185, 10.034, 13.175], ["Al", 4.115, 7.362, 13.838], ["Ni", 1.809, 6.574, 13.854], ["Al", -0.582, 5.849, 13.912], ["Ni", 4.104, 4.928, 13.966], ["Al", 1.731, 4.143, 14.02], ["Ni", -0.655, 3.426, 14.222], ["Al", 3.994, 2.504, 14.25], ["Ni", 1.537, 1.846, 14.686], ["Al", 6.305, 1.067, 14.91], ["Al", -1.768, 9.539, 15.096], ["Ni", 4.038, 0.22, 15.209], ["Ni", 2.816, 8.756, 15.331], ["Al", 0.534, 7.913, 15.482], ["Ni", -1.731, 7.084, 15.841], ["Al", 2.928, 6.238, 15.924], ["Ni", 0.59, 5.482, 15.994], ["Al", 5.228, 4.639, 16.137], ["Ni", 2.869, 3.807, 16.205], ["Al", 0.506, 3.06, 16.468], ["Ni", 5.134, 2.258, 16.623], ["Al", 2.811, 1.449, 16.828], ["Ni", 0.524, 0.612, 17.015], ["Al", 1.708, 9.936, 17.216], ["Ni", -0.64, 9.12, 17.321], ["Al", 4.04, 8.332, 17.499], ["Ni", 1.736, 7.507, 17.662], ["Al", -0.571, 6.675, 17.876], ["Ni", 4.102, 5.895, 18.01], ["Al", 1.733, 5.055, 18.14], ["Ni", -0.629, 4.24, 18.283], ["Al", 4.026, 3.46, 18.458], ["Ni", 1.68, 2.643, 18.649], ["Al", 6.356, 1.84, 18.802], ["Ni", 4.012, 1.031, 18.984], ["Al", 1.7, 0.218, 19.154], ["Ni", 2.881, 9.537, 19.323], ["Al", 0.548, 8.721, 19.483], ["Ni", -1.775, 7.924, 19.638], ["Al", 2.896, 7.101, 19.812], ["Ni", 0.57, 6.284, 19.995], ["Al", -1.778, 5.475, 20.145], ["Ni", 2.889, 4.677, 20.288], ["Al", 0.535, 3.861, 20.466], ["Ni", 5.204, 3.049, 20.631], ["Al", 2.865, 2.246, 20.799], ["Ni", 0.521, 1.432, 20.962], ["Al", 5.205, 0.623, 21.129], ["Ni", -0.634, 9.932, 21.297], ["Al", -2.965, 9.124, 21.464], ["Ni", 1.718, 8.317, 21.628], ["Al", -0.621, 7.503, 21.792], ["Ni", 4.056, 6.693, 21.962], ["Al", 1.719, 5.881, 22.129], ["Ni", -0.628, 5.075, 22.3], ["Al", 4.044, 4.264, 22.45], ["Ni", 1.701, 3.451, 22.625], ["Al", -0.636, 2.643, 22.781], ["Ni", 4.042, 1.834, 22.95], ["Al", 1.704, 1.023, 23.111], ["Ni", 6.382, 0.212, 23.277], ["Al", 0.539, 9.527, 23.445], ["Ni", -1.798, 8.717, 23.608], ["Al", 2.878, 7.906, 23.776], ["Ni", 0.54, 7.095, 23.941], ["Al", -1.8, 6.29, 24.108], ["Ni", 2.876, 5.472, 24.281], ["Al", 0.54, 4.668, 24.44], ["Ni", 5.216, 3.862, 24.601], ["Al", 2.877, 3.046, 24.768]], "upper_crystal": {"fills_the_heights_above_A": 24.849, "vectors_A": [[-7.0148, 0.0, 0.0], [-3.5074, -10.1249, 0.0], [2.3383, -1.62, 0.3307]], "atoms_A": [["Ni", 4.047, 1.025, 18.98], ["Al", 4.047, -1.405, 19.476]]}}, "notes_on_the_results": {"doubts": ["The bicrystal in which it was searched was distorted even in its grains' middles, so thicker grains may have another form."]}, "run_times": ["r²SCAN relaxation between two leads, in our DFT code (230 atoms): 493 s on 32 vCPUs (AMD EPYC).", "r²SCAN transmission in our DFT code (328 atoms): 389 s on one H100.", "PBEsol transmission in our DFT code (328 atoms): 386 s on one H100.", "LAK transmission in our DFT code (328 atoms): 483 s on one H100."]}